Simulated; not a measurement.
{"subject": "Diffusion of one B adatom on bare wurtzite ZnO(10-10)", "series": ["Adatoms on bare wurtzite ZnO(10-10), in which the adatom changes", "B adatoms on bare faces of compounds and semiconductors, in which the substrate changes"], "substrate": "The cell has Zn₆₄O₆₄ and one adatom, in 12.90 × 10.39 Å at 90°, and is 24.8 Å high. The slab was cut from the bulk crystal, with 4 bilayers, of which the lowest 2 are held. Its back is bare. Its lattice constants are r²SCAN+rVV10's. The clean slab was relaxed in each semilocal method, also from one random shake, which found nothing lower by over 0.02 eV.", "method": {"r²SCAN+rVV10": "Plane-wave PAW in the DFT code, with a cutoff of 570 eV (the middle of a smooth one), 2 × 2 k-points shifted off Γ, Gaussian smearing of 0.01 eV extrapolated to zero, and a dipole correction. Spin is collinear, with a free moment. Each site and saddle is converged to 0.03 eV/Å on DFT's own forces, and each saddle's DFT curvature along its path is negative or nearly zero, unless a doubt says otherwise. Forces had an SCF tolerance of 1e-6 eV an atom, which is looser than the default. Each energy had the default, and the program's search for lower electronic states.", "rev-vdW-DF2": "Converged in the same way in the same cell, with a cutoff of 510 eV. Its points began at r²SCAN+rVV10's, and it had no search of its own for other sites or paths.", "PBEsol": "Converged in the same way in the same cell, with a cutoff of 510 eV. Its points began at r²SCAN+rVV10's, and it had no search of its own for other sites or paths.", "HSE06+D3(BJ)": "Single points on r²SCAN+rVV10's structures, at 510 eV, with the search for lower electronic states. D3 has its published weights, under which its coefficients can jump along a path, so the barriers are HSE06's without it. Only each route's highest saddle was repeated.", "search": "The learned potential PET-MAD-S v1.6.0, corrected to this case's 92 r²SCAN+rVV10 points, proposed the structures. From 18 unlike places it found 7 sites and traced 24 paths between sites. Exchange with the surface's atoms isn't covered. Every energy here is DFT's, but which sites a saddle joins, and the stability of each point in other directions, rest on that corrected potential. Further rounds let routes stop at minima beneath the surface that lie above the lowest site, but DFT converged no lower route, so the sites and routes are the earlier rounds'.", "left_out": "The energies have no zero-point or thermal part, and no spin–orbit coupling. The cell is neutral, and the surface has no defects but those named."}, "known_errors": ["Against 87 measured barriers on flat faces, mostly of metals, r²SCAN+rVV10's median error is 26% (0.08 eV), more often too high than too low, which misses our mark of 20%. Between cases that share an adatom or a substrate and differ by over 0.1 eV, it has the right order in 169 of 186 pairs, with a mean error of 47% of the mean difference. The measurements have errors too, and those of different laboratories sometimes differ severalfold. Only 9 of them aren't on metals (Ge(001), Si(001), TiO2(110), graphene), and there the median error is 31% (0.09 eV), or 26% in PBEsol.", "Against 26 measured adsorption energies of metal atoms, nearly all on metals, r²SCAN+rVV10's median error is 26% (0.53 eV; always guessing the measured median gives 15%), and it binds too strongly in 21. That misses our mark of 10%.", "A harder search from other starts, begun on another potential, was made for 19 random cases of this sort (4 slower ones, on the less symmetric faces above all, had not ended, and may do worse). It changed 1 of 18 barriers by over 0.03 eV (+0.12 eV), and 3 more had a value in only one of the searches. Rearranged structures are only met by chance, and it met one over 0.1 eV below the usual search's lowest in 4 of those cases. In one its lowest site was 0.1 eV (3%) lower.", "Thicker or wider slabs of this sort weren't tried with an adatom."], "meanings": "An adsorption energy is from the clean slab and the free atom, and is negative where the atom binds. A barrier for hopping is the highest saddle on the lowest route that was found from the adatom's lowest site to a copy of it, less that site's energy. A structure counts as rearranged, and not as a site, if an atom of the slab has left its place, or if the adatom lies over 2 Å below where it would touch the slab from above (by covalent radii).", "doubts": ["Some of these results are doubtful; see the notes after them."], "energies_eV": {"barrier for hopping, in the easiest direction": {"r²SCAN+rVV10": 0.906, "rev-vdW-DF2": 0.953, "PBEsol": 1.009, "HSE06": 1.057}, "barrier for hopping, in any other direction": {"r²SCAN+rVV10": 2.162, "rev-vdW-DF2": 2.314, "PBEsol": 2.409, "HSE06": 2.25}, "adsorption energy": {"r²SCAN+rVV10": -5.454, "rev-vdW-DF2": -5.75, "PBEsol": -6.09, "HSE06+D3(BJ)": -5.295}, "adsorption energy in the rearranged structure": {"r²SCAN+rVV10": -7.528}}, "agreement_between_methods": ["The barrier for hopping spans 0.151 eV among these 4 methods, or 15% of their mean size.", "The adsorption energy spans 0.795 eV among these 4 methods, or 14% of their mean size.", "They agree on the sign of each energy that more than one of them gives."], "routes_in_r²SCAN+rVV10": {"barrier for hopping, in the easiest direction": "The route runs along [1-210]. On the corrected potential the route has 5 moves, of 0.3, 1.6, 0.3, 0.8 and 0.8 Å, and advances by (3.2, 0.0) Å.", "barrier for hopping, in any other direction": "The route runs across [1-210]. On the corrected potential the route has 6 moves, of 1.4, 0.8, 1.3, 1.3, 1.9 and 0.3 Å, and advances by (3.2, -5.2) Å."}, "sites_and_saddles_in_r²SCAN+rVV10": {"lowest site": {"nearest_neighbours_A": "1 O at 1.36, 1 O at 1.41, 1 Zn at 2.08", "height_over_the_clean_slab's_outermost_atom_A": 0.65, "most_displaced_atom_of_the_slab": "O, by 1.30 Å, with its neighbours 1 B at 1.41, 1 Zn at 1.90, 1 Zn at 2.07 Å", "adatom's_Bader_charge_e": 1.48, "adatom's_Hirshfeld_moment_muB": 0.0, "highest_filled_and_lowest_empty_level_at_the_sampled_k_points_from_the_vacuum_eV": {"HSE06+D3(BJ)": [-3.88, -3.73]}, "atoms_around_the_adatom_A": "B 0.00 0.00 0.00; O 0.76 1.04 -0.45; O -1.38 0.27 -0.09; Zn 0.74 -1.90 -0.40; Zn -0.81 1.57 -1.60; Zn -2.31 -1.19 -0.86; O -0.84 -1.96 -1.77; Zn 2.41 1.38 -1.42; O 2.39 -1.88 -1.56; O -0.84 0.80 -3.37; Zn -0.79 -1.19 -3.53; O -0.81 3.49 -1.56; O 4.01 0.79 -0.58; O 2.38 0.76 -3.33; Zn 3.95 -1.03 -0.92"}, "saddle of the hop in the easiest direction": {"energy_over_the_lowest_site_eV": 0.906, "nearest_neighbours_A": "1 O at 1.29, 1 O at 2.02, 1 Zn at 2.10", "height_over_the_clean_slab's_outermost_atom_A": 0.59, "most_displaced_atom_of_the_slab": "Zn, by 0.98 Å, with its neighbours 1 O at 1.99, 1 O at 2.00, 1 B at 2.10, 1 O at 2.20, 1 Zn at 2.80, 1 Zn at 2.88 Å", "adatom's_Bader_charge_e": 1.1, "adatom's_Hirshfeld_moment_muB": 0.0, "highest_filled_and_lowest_empty_level_at_the_sampled_k_points_from_the_vacuum_eV": {"HSE06+D3(BJ)": [-3.64, -3.52]}, "adatom's_rough_share_of_the_motion_along_the_path": 0.32, "atoms_around_the_adatom_A": "B 0.00 0.00 0.00; O -0.66 1.04 -0.39; O 1.91 0.52 -0.41; Zn -0.61 -1.95 -0.46; Zn 0.89 1.56 -1.69; O 0.91 -2.04 -1.75; Zn 2.41 -1.20 -0.95; Zn -2.43 1.37 -1.38; O -2.33 -1.89 -1.47; O 0.79 0.70 -3.40; Zn 0.80 -1.27 -3.52; O 0.77 3.47 -1.53; O -2.40 0.70 -3.26; O -4.02 0.73 -0.55"}, "saddle of the hop in another direction": {"energy_over_the_lowest_site_eV": 2.162, "nearest_neighbours_A": "1 O at 1.30, 1 Zn at 2.03", "height_over_the_clean_slab's_outermost_atom_A": -0.13, "most_displaced_atom_of_the_slab": "Zn, by 1.13 Å, with its neighbours 1 O at 1.95, 1 O at 1.96, 1 B at 2.19, 1 O at 2.64, 1 Zn at 2.89, 1 Zn at 2.98 Å", "adatom's_Bader_charge_e": 0.96, "adatom's_Hirshfeld_moment_muB": 0.08, "cell's_moment_muB": 1.0, "highest_filled_and_lowest_empty_level_at_the_sampled_k_points_from_the_vacuum_eV": {"r²SCAN+rVV10": [-4.84, -4.13], "HSE06+D3(BJ)": [-4.89, -3.66]}, "adatom's_rough_share_of_the_motion_along_the_path": 0.46, "atoms_around_the_adatom_A": "B 0.00 0.00 0.00; O 0.24 -0.71 -1.06; Zn -1.93 0.55 0.32; O 1.27 1.66 -0.09; Zn 2.07 0.06 0.69; Zn -0.29 2.61 -0.71; Zn -0.17 -2.67 -0.70; Zn -0.13 0.13 -2.86; O -1.96 2.42 0.20; O 3.22 -0.58 -0.76; O -0.24 2.05 -2.66; O -3.28 -0.46 -0.68; O 1.46 -3.19 0.14; O -1.77 -3.25 0.10; Zn 2.90 2.53 -0.75; O 1.47 -0.59 -3.66; Zn 3.02 0.04 -2.65; Zn 3.07 -2.54 -0.66; O -1.78 -0.56 -3.61; O -0.18 -3.19 -2.65; Zn -3.34 -2.46 -0.64"}, "rearranged structure": {"energy_over_the_lowest_site_eV": -2.074, "nearest_neighbours_A": "1 O at 1.36, 1 O at 1.39, 1 O at 1.43", "height_over_the_clean_slab's_outermost_atom_A": -0.69, "most_displaced_atom_of_the_slab": "Zn, by 4.12 Å, with its neighbours 1 O at 1.94, 1 Zn at 2.34 Å", "adatom's_Bader_charge_e": 2.4, "adatom's_Hirshfeld_moment_muB": 0.0, "cell's_moment_muB": 0.92, "atoms_around_the_adatom_A": "B 0.00 0.00 0.00; O -0.02 1.32 0.32; O -1.18 -0.67 -0.29; O 1.25 -0.66 -0.20; Zn -1.66 -0.11 -2.21; Zn 1.55 -0.11 -2.30; Zn -1.68 2.30 -0.20; Zn 1.57 2.41 -0.21; Zn -1.54 -2.64 -0.22; Zn 3.06 0.02 0.34; Zn 1.49 -2.70 -0.10; O -0.06 -0.80 -3.08; O 1.57 1.82 -2.13; O -1.67 1.84 -2.13; O -0.09 -3.37 0.77; Zn -3.45 0.07 1.06; O 3.12 1.82 0.70; O -3.27 1.86 0.72; Zn -0.05 2.47 -3.03; Zn -0.05 -2.78 -3.01"}}, "clean_surface": {"band_edges_on_a_Γ_centred_2x2_mesh_from_the_vacuum_eV": {"r²SCAN+rVV10": [-5.91, -4.65], "HSE06+D3(BJ)": [-6.7, -4.17]}, "the_same_at_the_k_points_of_the_adatom's_runs,_which_can_miss_the_edges": {"r²SCAN+rVV10": [-6.07, -4.2], "HSE06+D3(BJ)": [-6.86, -3.74]}}, "free_atom": {"moment_muB": {"r²SCAN+rVV10": 1.0, "rev-vdW-DF2": 1.0, "PBEsol": 1.0, "HSE06+D3(BJ)": 1.0}}, "notes_on_the_results": {"doubts": ["The search met a structure in which the atom has gone beneath the surface, or displaced or reacted with its atoms, and which is 2.07 eV lower in r²SCAN+rVV10. So any barriers are those of a metastable adatom, and the barrier to that structure, which wasn't calculated, may be lower.", "In r²SCAN+rVV10 a path between sites that is lower than the hop leads down into a rearranged structure, on the corrected potential. It wasn't counted as a hop, so the atom may well sink or react before it hops, and no rates are given.", "In r²SCAN+rVV10 the lowest site, saddle of the hop in the easiest direction and rearranged structure have partly filled or nearly touching levels, so the energy and moment there may depend on the cell and the k-mesh, and no polaron was sought.", "For the lowest site and saddle of the hop in the easiest direction, the program warned in HSE06+D3(BJ) that the gap may close between the k-points."]}, "run_times": ["r²SCAN+rVV10 relaxation of a clean slab (128 atoms): 177 s on 16 vCPUs (AMD EPYC).", "search for sites and paths on the learned potential PET-MAD-S v1.6.0 (129 atoms): 762 s on 16 vCPUs (AMD EPYC).", "r²SCAN+rVV10 single points that steer the search in the DFT code, 29 runs (129 atoms): 10 to 31 s each on one H100.", "search for sites and paths on the learned potential PET-MAD-S v1.6.0, corrected to the DFT points so far, 10 runs (129 atoms): 728 to 16,307 s each on 16 vCPUs (AMD EPYC, Intel Xeon).", "r²SCAN+rVV10 points that settle a minimum, and its search for lower states, in the DFT code, 3 runs (129 atoms): 44 to 46 s each on one H100.", "r²SCAN+rVV10 points that settle a saddle, and its search for lower states, in the DFT code, 7 runs (129 atoms): 55 to 86 s each on one H100.", "r²SCAN+rVV10 single point of a clean slab, with the search for lower states, in the DFT code (128 atoms): 124 s on 16 vCPUs (AMD EPYC).", "r²SCAN+rVV10 states of a free atom in the DFT code (1 atoms): 679 s on 8 vCPUs (AMD EPYC).", "r²SCAN+rVV10 single point of a clean slab, for its band edges, in the DFT code (128 atoms): 7 s on one H200.", "rev-vdW-DF2 relaxation of a clean slab, 2 runs (128 atoms): 33 to 136 s each on 16 vCPUs (AMD EPYC).", "rev-vdW-DF2 single point of a clean slab, with the search for lower states, in the DFT code (128 atoms): 88 s on 16 vCPUs (AMD EPYC).", "rev-vdW-DF2 states of a free atom in the DFT code (1 atoms): 154 s on 8 vCPUs (AMD EPYC 9755).", "rev-vdW-DF2 points that settle a minimum, and its search for lower states, in the DFT code, 2 runs (129 atoms): 46 to 69 s each on one H100.", "rev-vdW-DF2 points that settle a saddle, and its search for lower states, in the DFT code, 4 runs (129 atoms): 35 to 58 s each on one H100.", "PBEsol relaxation of a clean slab, 2 runs (128 atoms): 18 to 107 s each on 16 vCPUs (AMD EPYC).", "PBEsol single point of a clean slab, with the search for lower states, in the DFT code (128 atoms): 101 s on 16 vCPUs (AMD EPYC).", "PBEsol states of a free atom in the DFT code (1 atoms): 92 s on 8 vCPUs (AMD EPYC).", "PBEsol points that settle a minimum, and its search for lower states, in the DFT code, 2 runs (129 atoms): 33 to 35 s each on one H100.", "PBEsol points that settle a saddle, and its search for lower states, in the DFT code, 4 runs (129 atoms): 32 to 60 s each on one H100.", "HSE06+D3(BJ) single point of a clean slab, with the search for lower states, in the DFT code (128 atoms): 51 s on one H200.", "HSE06+D3(BJ) states of a free atom in the DFT code (1 atoms): 229 s on 8 vCPUs (Intel Xeon).", "HSE06+D3(BJ) single point of a clean slab, for its band edges, in the DFT code (128 atoms): 11 s on one H200.", "HSE06+D3(BJ) single points, with the search for lower states, in the DFT code (129 atoms): 159 s on one H100."]}